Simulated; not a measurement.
{"formula": "Y7Zn2Te2", "space_group": "Imm2", "property": "orbital make-up of the electronic states", "method": {"name": "r²SCAN, with Löwdin's projections of the states", "program": "our DFT code", "known_error": "In our tests on 61 crystals, our DFT code and VASP agreed within 0.05 eV on a centre and 1 point on a share nine times in ten, but another choice of orbitals often changes a share by 10 to 60% of itself, and typically moves a centre by 0.1 eV, or by 0.3 for an early metal's d and 0.7 for a metal's p."}, "notes": ["Our DFT code projects the states on free atoms' orbitals, made orthogonal by Löwdin's method, and our own script averages over energy, so counts and shares are approximate.", "A shell's centre is the mean energy of the middle 80% of its filled states, over all its element's atoms, and its marks are the means around their 10% and 90% points. Its count includes its share of the bonds, so a formally empty shell has one too.", "In our tests against measurement (in arXiv:1505.05245 and arXiv:2007.11150), r²SCAN put the d states of Zn and Cd 1.6 to 3.2 eV too high.", "Energies are from the Fermi level, and states are counted down to −17 eV. A shell may have gaps between its marks, so its centre is a mean and needn't be a level. Weight in a distant band can pull a mark far out, and the centre too.", "Densities of states are of both spins, and are converged to about 5%, except beside narrow peaks and in dips. Those at the Fermi level are averaged over about 0.1 eV, so beside a steep edge they take in its tail.", "The rest of the states lies in shells that aren't named, such as most elements' outer s, or in no orbital, as between the atoms. Most metals' empty p shells aren't projected on, so their neighbours' counts and shares take in part of that weight.", "The d shell of Y is wide enough to take in part of the neighbours' states, so its weight in the filled states and at the Fermi level can be too high.", "These states are calculated without spin–orbit coupling, which would split Te 5p."], "caution": "The crystal's structure or ground state is in some doubt; see the notes after the results.", "structure": {"cell": {"a": 4.112, "b": 15.442, "c": 9.709}, "sites": [["Y", "2a", 0, 0, 0], ["Y", "4d", 0, 0.1258, 0.411], ["Y", "4d", 0, 0.3158, 0.617], ["Y", "4d", 0, 0.3575, 0.2536], ["Zn", "4d", 0, 0.2371, 0.9199], ["Te", "2a", 0, 0, 0.663], ["Te", "2b", 0, 0.5, 0.7597]], "relaxed_in": "r²SCAN", "starting_structure": "a calculated one from the Alexandria database"}, "values": {"filled_shells": {"Y 4d": {"electrons_per_atom": 2.2, "centre_eV": -1.54, "lower_mark_eV": -5.0, "upper_mark_eV": -0.2}, "Zn 3d": {"electrons_per_atom": 9.9, "centre_eV": -7.12, "lower_mark_eV": -7.2, "upper_mark_eV": -7.1}, "Te 5s": {"electrons_per_atom": 1.6, "centre_eV": -12.5, "lower_mark_eV": -12.8, "upper_mark_eV": -11.5}, "Te 5p": {"electrons_per_atom": 4.5, "centre_eV": -4.25, "lower_mark_eV": -5.3, "upper_mark_eV": -2.6}}, "states_at_the_fermi_level_per_eV_per_atom": 0.68, "mean_states_per_eV_per_atom_in_ranges_from_the_fermi_level": {"−1.5 to 0 eV": 0.79, "−0.3 to 0 eV": 0.77, "0 to 0.3 eV": 0.71, "0 to 1.5 eV": 0.86}, "shares_at_the_fermi_level_percent": {"Y 4d": 85, "Te 5p": 1, "the rest": 13}, "states_at_the_fermi_level_per_eV_per_atom_of_its_element": {"Y 4d": 0.92, "Zn 3d": 0.017, "Te 5s": 0.008, "Te 5p": 0.044}}, "ground_state": {"method": "r²SCAN", "program": "our DFT code", "energy_above_hull_meV_per_atom": 0, "magnetic_order": "ferromagnetic", "kind_of_order_is_decided_in_this_method": false}, "notes_on_the_results": {"notes": ["Within 1.5 eV of the Fermi level the density of states, per eV and atom and averaged over about 0.1 eV, is highest (1.11) at +0.85 eV. Within 1.5 eV of the Fermi level it is lowest (0.48) at the lower end of that range.", "The remaining notes are on the crystal's structure and ground state.", "The magnetic order is undecided, since the lowest states are too close to rank with confidence. DFT often gives a metal weak moments that the real one lacks, so this one's may not be real.", "In its magnetic order, a distortion shifts atoms by up to 0.02 Å, which is averaged out in the structure that is given."]}, "run_times": {"this_property": ["Our DFT code, r²SCAN single point with density of states, with its SCF unconverged (22 atoms, 108 k-points, 560-point k-mesh for the density of states, spin-polarised): 8.7 min on 16 vCPUs (AMD EPYC).", "Our DFT code, r²SCAN single point with density of states (22 atoms, 108 k-points, 560-point k-mesh for the density of states, spin-polarised): 13 min on 32 vCPUs (AMD EPYC).", "Together these used 9.1 vCPU-hours."]}}